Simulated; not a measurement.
{"formula": "C16H13N3O5S", "space_group": "P-1", "property": "Bader charges", "method": {"name": "r²SCAN+rVV10, with Bader's analysis of the density", "program": "our DFT code", "known_error": "In our tests on over 100 crystals, our DFT code's and VASP's mean charges of an element differed by 0.01 e in the median, and by about 0.3 e at most, in perchlorates, where our DFT code's match a calculation with all the electrons."}, "notes": ["Sites are numbered by element in the order of the structure's list, and are given only where an element's atoms differ by 0.05 e or more.", "A Bader charge is not an oxidation state: in a salt it's usually smaller, and in an alloy it also counts how the atoms share the space.", "Our own script averages the atoms' charges, and gives any maximum of the density on a bond between two like atoms of a non-metal or metalloid to those atoms.", "The remaining notes are on the crystal's structure and ground state.", "In a crystal of molecules, the gap in r²SCAN+rVV10 was typically 35 to 45% narrower than by G₀W₀ in our tests."], "structure": {"cell": {"a": 5.82, "b": 7.24, "c": 17.636, "alpha": 78.03, "beta": 88.53, "gamma": 84.35}, "sites": [["C", "2i", 0.0109, 0.4071, 0.1867], ["C", "2i", 0.0213, 0.9079, 0.1399], ["C", "2i", 0.0773, 0.2543, 0.5022], ["C", "2i", 0.0731, 0.8345, 0.4439], ["C", "2i", 0.0779, 0.6128, 0.883], ["C", "2i", 0.1113, 0.643, 0.7444], ["C", "2i", 0.1504, 0.2123, 0.6597], ["C", "2i", 0.1654, 0.1823, 0.7445], ["C", "2i", 0.1603, 0.1335, 0.9015], ["C", "2i", 0.269, 0.3225, 0.5284], ["C", "2i", 0.2905, 0.6861, 0.8817], ["C", "2i", 0.3055, 0.3035, 0.6072], ["C", "2i", 0.3253, 0.7131, 0.7453], ["C", "2i", 0.3547, 0.1974, 0.8612], ["C", "2i", 0.3599, 0.2207, 0.7811], ["C", "2i", 0.4154, 0.7389, 0.8139], ["H", "2i", 0.015, 0.4267, 0.0632], ["H", "2i", 0.0436, 0.2692, 0.4412], ["H", "2i", 0.0383, 0.6271, 0.6906], ["H", "2i", 0.1427, 0.926, 0.3295], ["H", "2i", 0.1735, 0.9635, 0.1102], ["H", "2i", 0.1746, 0.4657, 0.1878], ["H", "2i", 0.15, 0.1168, 0.9639], ["H", "2i", 0.2258, 0.8932, 0.4585], ["H", "2i", 0.3895, 0.3899, 0.4863], ["H", "2i", 0.4501, 0.362, 0.628], ["H", "2i", 0.4229, 0.1998, 0.1854], ["H", "2i", 0.4981, 0.2313, 0.8921], ["H", "2i", 0.51, 0.2693, 0.7483], ["O", "2i", 0.2782, 0.6616, 0.0144], ["O", "2i", 0.3343, 0.8068, 0.5951], ["O", "2i", 0.3552, 0.4161, 0.3394], ["O", "2i", 0.375, 0.0827, 0.3316], ["O", "2i", 0.4276, 0.221, 0.0484], ["N", "2i", 0.0212, 0.8828, 0.2168], ["N", "2i", 0.0318, 0.853, 0.3683], ["N", "2i", 0.3871, 0.7104, 0.9539], ["S", "2i", 0.4961, 0.7601, 0.6593]], "relaxed_in": "r²SCAN+rVV10", "starting_structure": "a measured one from the Crystallography Open Database"}, "values": {"mean_charges_e": {"C": 0.14, "H": 0.15, "O": -1.05, "N": -0.76, "S": 3.45}, "charges_of_unlike_sites_e": {"C1": 0.01, "C2": 0.57, "C3": 0.03, "C4": 0.49, "C5": 0.01, "C6": -0.01, "C7": 0.49, "C8": 0.57, "C9": -0.03, "C10": -0.01, "C11": 0.22, "C12": 0.02, "C13": -0.17, "C14": -0.02, "C15": -0.02, "C16": 0.02, "H1": 0.13, "H2": 0.13, "H3": 0.12, "H4": 0.54, "H5": 0.07, "H6": 0.08, "H7": 0.08, "H8": 0.17, "H9": 0.11, "H10": 0.14, "H11": 0.13, "H12": 0.1, "H13": 0.11, "O1": -0.51, "O2": -1.41, "O3": -1.41, "O4": -1.42, "O5": -0.5, "N1": -1.29, "N2": -1.35, "N3": 0.35}, "mean_basin_volumes_Å3": {"C": 10.1, "H": 5.6, "O": 17.2, "N": 12.1, "S": 4.9}}, "ground_state": {"method": "r²SCAN+rVV10", "program": "our DFT code", "energy_above_hull_meV_per_atom": 313, "magnetic_order": "none"}, "notes_on_the_results": {"notes": ["The remaining notes are on the crystal's structure and ground state.", "Its volume ends 7% smaller than in the measured structure from which it began. The calculation leaves out thermal and zero-point expansion."]}, "run_times": {"this_property": ["Our DFT code, r²SCAN+rVV10 single point with Bader charges (76 atoms, 60 k-points): 46 s on 16 vCPUs (Intel Xeon)."]}}